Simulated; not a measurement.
{"material": "amorphous Sn₇₃Si₂₇ oxide", "family": "amorphous oxide semiconductors", "design": {"base": "Sn", "second": "Si", "second_percent": 27, "third": null, "third_percent": 0, "fourth": null, "fourth_percent": 0}, "nominal_atomic_percent": {"O": 66.67, "Si": 9.0, "Sn": 24.33}, "method": "One cell of this glass, which learned potentials quenched from the melt and DFT then relaxed. One cell's values scatter about the glass's. Springs kept the hot anions from pairing. So fast a quench leaves more disorder than a real glass has, and the composition may really crystallise or unmix. VASP then calculated the cells in r²SCAN+rVV10 at one k-point, without spin. A cell counts as relaxed if no force is over 0.15 eV/Å. A learned potential proposes how the ions follow a strain or a field, and directions in which it slides are pinned. That can leave one cell's modulus a fifth too high. The moduli are Voigt's averages, an upper bound. Neighbours are counted within 1.32 times the cation's usual distance to its three nearest anions, and their means are over the cations. The mean bond length averages each kind of bond's median. The formation energy is from the elements' crystals and molecules, whose runs had their own cutoff and k-meshes, with no correction. The electrons' responses are plain r²SCAN's. ε∞ is from our DFT code, by perturbation theory on a 3×3×3 mesh, with the cells as VASP had relaxed them. The ions' part of κ is VASP's, with Born charges from a finite field at one k-point. The spectrum is VASP's, of independent electrons on a 3×3×3 mesh, with the empty bands raised by HSE06's shift. Tauc's line is fitted where α is 30,000 to 200,000 per cm, and no gap is given where it ends well below the cells' lowest transitions. The index is at 633 nm, from our DFT code's ε∞, with that spectrum's dispersion.", "check_against_measurements": {"summary": "Against measurements on dense films and bulk glasses of oxides and oxynitrides, this method's mean error, and its root-mean-square error in a change, were: density 1% low and 5% (45 cases); Young's modulus 18% low and 21% (29 cases); index 1% high and 3% (34 cases); dielectric constant κ 3% low and 37% (76 cases); Tauc gap 13% low and 23% (31 cases, and 1 with no value). Over amorphous materials of all sorts, they were 1% high and 2% for 50 bond lengths, and 1% high and 13% for 53 coordination numbers. No formation energy or thermal conductivity was compared. Those cases had ε∞ from VASP's finite field at one k-point, so the index and κ with our DFT code's ε∞ haven't been compared with measurements.", "properties": {"density": {"bar": "met", "least_change_taken_as_resolved": "12%"}, "Young's modulus": {"bar": "missed, with an error in a change of 21% (23% among films), against a bar of 11% and 64% for predicting no change", "least_change_taken_as_resolved": "26%"}, "refractive index": {"bar": "missed, with an error in a change of 4.1% among films, against a bar of 3.5% and 19% for predicting no change", "least_change_taken_as_resolved": "7%"}, "dielectric constant κ": {"bar": "missed, with an error in a change of 37% (45% among films), against a bar of 15% and 90% for predicting no change", "least_change_taken_as_resolved": "57%"}, "mean bond length": {"bar": "missed, with an error in a change of 2.7% among films, against a bar of 2% and 22% for predicting no change", "least_change_taken_as_resolved": "4%"}, "mean coordination number": {"bar": "missed, with an error in a change of 13% (15% among films), against a bar of 10% and 69% for predicting no change", "least_change_taken_as_resolved": "17%"}}}, "atoms_in_the_cell": {"O": 66, "Si": 9, "Sn": 24}, "density_g_per_cm3": 5.398, "youngs_modulus_gpa": 88.655, "mean_coordination": 5.273, "mean_bond_length_angstrom": 1.965, "formation_energy_ev_per_atom": -2.024, "static_dielectric_constant": 12.958, "refractive_index": 1.952, "bulk_modulus_gpa": 86.438, "shear_modulus_gpa": 33.353, "electronic_dielectric_constant": 3.671, "hse06_gap_between_levels_at_gamma_ev": 2.83, "failures": [], "structure_from_the_learned_potential": {"cubic_cell_side_angstrom": 10.871, "positions_angstrom": {"O": [[2.093, 5.367, 3.076], [4.777, 7.613, 8.521], [8.674, 5.338, 0.971], [4.22, 6.506, 1.077], [5.591, 2.519, 9.643], [0.146, 1.262, 1.496], [0.18, 7.669, 3.99], [6.87, 7.188, 1.127], [9.56, 2.99, 7.788], [2.95, 10.294, 5.207], [8.075, 9.359, 6.811], [9.255, 7.336, 2.402], [9.18, 10.173, 3.855], [9.718, 3.469, 2.279], [10.544, 4.931, 4.25], [7.009, 3.511, 6.66], [4.098, 3.53, 2.361], [2.207, 8.608, 9.908], [2.86, 5.907, 8.377], [3.865, 0.134, 9.757], [3.654, 4.164, 10.463], [4.42, 6.124, 6.325], [2.921, 7.697, 4.535], [1.244, 2.06, 9.978], [4.859, 5.235, 4.035], [4.24, 2.062, 7.131], [7.025, 9.192, 9.453], [7.137, 0.765, 8.076], [0.312, 9.11, 0.837], [7.955, 1.764, 2.631], [1.346, 5.756, 6.259], [4.208, 1.63, 3.988], [1.739, 0.319, 7.656], [2.623, 1.133, 1.317], [8.27, 5.237, 9.385], [9.195, 7.69, 10.697], [8.676, 10.336, 1.169], [1.419, 1.762, 4.629], [0.993, 6.035, 0.791], [7.151, 0.812, 5.209], [6.058, 10.074, 3.536], [6.903, 6.669, 6.915], [6.194, 3.088, 3.946], [5.352, 7.627, 3.189], [10.049, 9.208, 8.691], [3.521, 10.027, 2.606], [9.786, 0.456, 7.065], [9.45, 5.592, 6.495], [0.959, 10.056, 3.517], [2.066, 8.17, 7.109], [1.506, 3.511, 1.304], [9.292, 2.729, 5.217], [1.144, 2.875, 7.131], [5.716, 8.557, 5.655], [3.339, 3.671, 5.108], [9.647, 0.707, 9.918], [0.383, 6.639, 8.693], [6.308, 4.524, 0.143], [5.656, 1.022, 1.309], [10.513, 8.889, 6.142], [8.45, 2.928, 10.723], [5.068, 8.916, 0.736], [7.804, 5.35, 4.183], [5.354, 4.977, 8.606], [4.735, 10.077, 7.581], [7.852, 7.749, 4.621]], "Si": [[4.534, 3.468, 3.908], [4.406, 6.142, 7.971], [9.655, 9.686, 7.211], [5.335, 7.552, 1.511], [1.61, 6.644, 7.666], [7.901, 4.413, 10.727], [1.351, 1.99, 0.696], [8.432, 6.935, 1.064], [5.159, 4.007, 9.962]], "Sn": [[2.969, 5.677, 4.898], [8.777, 9.703, 10.15], [2.36, 0.64, 3.33], [2.908, 9.645, 8.434], [0.066, 1.528, 8.486], [0.272, 4.839, 2.266], [10.242, 9.212, 2.544], [6.1, 1.17, 3.223], [6.275, 8.645, 7.723], [10.639, 3.967, 6.175], [7.573, 9.733, 4.832], [9.12, 1.484, 0.988], [5.236, 1.038, 8.451], [4.243, 10.67, 0.807], [2.609, 1.786, 6.198], [9.467, 6.62, 4.604], [4.365, 9.122, 4.211], [1.361, 8.887, 5.159], [3.146, 4.905, 1.331], [7.781, 5.018, 7.563], [8.105, 1.819, 6.719], [6.173, 6.531, 4.915], [0.547, 7.61, 10.443], [8.269, 3.473, 3.669]]}}, "structure_relaxed_by_dft": {"cubic_cell_side_angstrom": 10.855, "positions_angstrom": {"O": [[2.088, 5.395, 3.068], [4.74, 7.622, 8.501], [8.645, 5.307, 0.969], [4.217, 6.509, 1.081], [5.533, 2.508, 9.617], [0.186, 1.255, 1.502], [0.202, 7.657, 4.008], [6.878, 7.187, 1.189], [9.581, 2.97, 7.783], [2.932, 10.315, 5.228], [8.057, 9.332, 6.809], [9.303, 7.263, 2.406], [9.179, 10.126, 3.868], [9.728, 3.458, 2.282], [10.554, 4.923, 4.249], [6.991, 3.49, 6.658], [4.085, 3.526, 2.348], [2.189, 8.591, 9.879], [2.837, 5.89, 8.371], [3.888, 0.098, 9.735], [3.618, 4.177, 10.441], [4.398, 6.138, 6.31], [2.91, 7.711, 4.53], [1.239, 2.101, 9.948], [4.848, 5.235, 4.027], [4.256, 2.038, 7.069], [6.988, 9.18, 9.441], [7.149, 0.771, 8.087], [0.36, 9.101, 0.861], [7.963, 1.739, 2.646], [1.324, 5.737, 6.257], [4.186, 1.63, 3.984], [1.733, 0.295, 7.648], [2.648, 1.156, 1.279], [8.265, 5.198, 9.37], [9.178, 7.692, 10.705], [8.688, 10.31, 1.187], [1.395, 1.802, 4.575], [0.971, 6.029, 0.774], [7.142, 0.803, 5.219], [6.041, 10.069, 3.531], [6.877, 6.668, 6.899], [6.183, 3.093, 3.937], [5.323, 7.631, 3.205], [10.026, 9.179, 8.703], [3.5, 10.03, 2.602], [9.782, 0.429, 7.05], [9.422, 5.579, 6.486], [0.954, 10.054, 3.531], [2.068, 8.142, 7.096], [1.501, 3.52, 1.319], [9.284, 2.736, 5.21], [1.168, 2.847, 7.082], [5.706, 8.562, 5.644], [3.329, 3.673, 5.098], [9.656, 0.699, 9.909], [0.354, 6.627, 8.684], [6.273, 4.513, 0.135], [5.669, 1.029, 1.315], [10.496, 8.825, 6.162], [8.391, 2.884, 10.734], [5.089, 8.924, 0.752], [7.8, 5.341, 4.169], [5.338, 4.978, 8.583], [4.736, 10.064, 7.53], [7.841, 7.74, 4.588]], "Si": [[4.525, 3.474, 3.9], [4.377, 6.141, 7.956], [9.636, 9.647, 7.213], [5.334, 7.552, 1.527], [1.584, 6.627, 7.661], [7.869, 4.382, 10.714], [1.369, 2.014, 0.678], [8.431, 6.905, 1.079], [5.122, 4.004, 9.937]], "Sn": [[2.953, 5.687, 4.888], [8.736, 9.701, 10.141], [2.316, 0.665, 3.275], [2.926, 9.609, 8.41], [0.096, 1.503, 8.456], [0.269, 4.856, 2.262], [10.248, 9.179, 2.55], [6.095, 1.177, 3.233], [6.257, 8.631, 7.7], [10.641, 3.967, 6.167], [7.555, 9.714, 4.827], [9.137, 1.475, 1.007], [5.235, 1.028, 8.412], [4.255, 10.669, 0.806], [2.625, 1.77, 6.128], [9.463, 6.613, 4.61], [4.342, 9.142, 4.218], [1.355, 8.888, 5.172], [3.14, 4.91, 1.334], [7.743, 5.016, 7.551], [8.115, 1.813, 6.713], [6.165, 6.535, 4.883], [0.532, 7.611, 10.428], [8.264, 3.466, 3.657]]}}, "run_times": ["r²SCAN response to a field in our DFT code, 4 runs (99 to 102 atoms): 30 to 35 s each on one H100."]}